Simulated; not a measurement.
{"formula": "BaSrCd2O2S2", "space_group": "P3m1", "property": "Bader charges", "method": {"name": "r²SCAN, with Bader's analysis of the density", "program": "our DFT code", "known_error": "In our tests on over 100 crystals, our DFT code's and VASP's mean charges of an element differed by 0.01 e in the median, and by about 0.3 e at most, in perchlorates, where our DFT code's match a calculation with all the electrons."}, "notes": ["A Bader charge is not an oxidation state: in a salt it's usually smaller, and in an alloy it also counts how the atoms share the space.", "Our own script averages the atoms' charges, and gives any maximum of the density on a bond between two like atoms of a non-metal or metalloid to those atoms.", "The remaining notes are on the crystal's structure and ground state.", "The gap of an oxide of Zn, Cd, In or tetravalent Sn in r²SCAN is often half the real one."], "values": {"mean_charges_e": {"Ba": 1.51, "Sr": 1.59, "Cd": 0.95, "O": -1.38, "S": -1.12}, "mean_basin_volumes_Å3": {"Ba": 26.2, "Sr": 18.9, "Cd": 20.1, "O": 18.6, "S": 29.7}}, "structure": {"cell": {"a": 4.124, "c": 12.358}, "sites": [["Ba", "1a", 0, 0, 0], ["Sr", "1b", "1/3", "2/3", 0.5002], ["Cd", "1c", "2/3", "1/3", 0.2751], ["Cd", "1c", "2/3", "1/3", 0.7587], ["O", "1c", "2/3", "1/3", 0.4468], ["O", "1c", "2/3", "1/3", 0.9306], ["S", "1a", 0, 0, 0.6787], ["S", "1b", "1/3", "2/3", 0.1953]], "relaxed_in": "r²SCAN", "starting_structure": "a calculated one from the Open Quantum Materials Database"}, "ground_state": {"method": "r²SCAN", "program": "our DFT code", "energy_above_hull_meV_per_atom": 7, "magnetic_order": "none"}, "run_times": {"this_property": ["Our DFT code, r²SCAN single point with Bader charges (8 atoms, 225 k-points): 15 s on 4 vCPUs (Intel Xeon)."]}}